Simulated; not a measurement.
{"title": "A matched pair for the selective deposition of Mo: MoO₂Cl₂, with no inhibitor, on CoSi₂(111) and on HfO₂", "precursor": "MoO₂Cl₂ [dichlorodioxomolybdenum]", "co-reactant": "H₂ [hydrogen]", "series": ["Selective deposition: MoO₂Cl₂ [dichlorodioxomolybdenum], with no inhibitor, on two surfaces. The first is each member in turn, and the second is amorphous HfO₂ with 6.7 OH per nm²"], "method": "Plane-wave PAW DFT, on periodic slabs. Learned potentials quenched any glass and proposed the poses and paths, and r²SCAN+rVV10 refined the lowest, so it gives the structures, bond lengths and charges. The other functionals' energies are single points on those structures, with hybrids only where the slab has a gap. A lower pose or path may exist, and only a few sorts of first reaction were searched.", "known_errors": "Such calculations failed our test of whether they predict a measured selectivity. A kinetic rule, which we fixed beforehand, turned their energies into a call of growth on one surface, on the other, or with no selectivity. It was right for 22 of 50 published cases (44%), where always saying “no selectivity” is right for 25. Of the 25 selective cases it got 6 and had 3 backwards, and it called 9 of the other 25 selective. Where all the functionals agreed it was right for 19 of 38. On 24 further cases it got 11, as does that same guess. This tests the slabs, the energies and that rule together, and says nothing of any one energy's accuracy. The simpler comparisons of rates that are given here weren't tested themselves, and neither they nor the methods' agreement should be read as a forecast of whether or where a film grows. Each surface is one small, ideal patch, which is taken to stay as it is. A rate is that of the most reactive site that was found, however scarce, so a face with few such sites can seem as reactive as one with many. Steps, grain boundaries, dirt, later reactions, the precursor's decomposition in the gas and the growth of nuclei are left out, so a ratio of first steps' rates isn't a film's selectivity. This method's transition states missed our check against measurements: r²SCAN+rVV10 put 18 of 19, mostly of small molecules on silicon and metals, lower against the gas than experiments do, and was off by 0.38 eV on average (76% of their mean size, or 3.7 decades in a rate at 250 °C), and rev-vdW-DF2 by 0.30 eV (59%). A second check judged r²SCAN+rVV10's mean errors by pass marks that we fixed beforehand. Its measurements are mostly of small molecules, and its desorptions mostly of weakly bound ones, near 200 K. The 55 free-energy barriers to desorption from metals were 22% off, mostly too high, which passes, but is no better than guessing one value for all (rev-vdW-DF2 was 30% off, mostly too low, and misses). Without Au and Ag r²SCAN+rVV10's error is 32%, which would miss. The 31 on bare oxides and graphite were 18% off, which passes (rev-vdW-DF2 was 29% off, and misses). The 20 prefactors of desorption were 1.5 decades off, mostly too high, which only just passes, but is no better than guessing one value for all. The 16 free-energy barriers to a first reaction on metals were 26% off, mostly too low, which misses (rev-vdW-DF2 was 26% off, mostly too low, and misses). The 14 free-energy barriers to a layer's decomposition on metals were 51% off, mostly too high, which misses, and is no better than guessing one value for all (rev-vdW-DF2 was 50% off, and misses). The worst was four times too high, in a perfect layer that left its fragments no free site, and 3 more layers gave no value. The 10 chances that a precursor reacts at a collision were 4.2 decades off, too high in 8, which misses, and is no better than guessing one value for all (rev-vdW-DF2 was 4.0 decades off, too high in 8, and misses). About half of those references are our estimates from the dose that saturates a face, whereas the calculation is for its best site. The 12 chances that H₂ or CH₄ reacts at a collision with a metal were 1.6 decades off, too high in 12, which passes (rev-vdW-DF2 was 1.0 decades off, too high in 10, and passes). The 43 full layers' densities were 27% off, which misses. On metals the outcome was right for 42 of 43 molecules that react on heating, and 18 of 27 that leave whole, which misses. Another 5 of its slowest cases hadn't ended. No rate was checked for a precursor of Mo, Ru or Hf, on a native oxide, or for any precursor on a layer.", "definitions": "Energies are electronic ones, in eV, with no zero-point term. A binding energy, a top and a reaction energy count from the surface and the molecule apart, and are negative where they lie lower. A reaction's top is its highest saddle, or what stands in for one, and its products may lie higher still. Its barrier is that top above the whole molecule's bound state, as it's given. No barrier was searched between that state and the gas or a path's start, so the desorption barrier is taken as the binding's size. A reaction's values are those of the site where its path was followed, and its product may lie lower at another. A table of the fastest reaction's rates takes each method's own fastest at each temperature. A star marks what is bound to the surface, and ·H a molecule or ligand that has taken up a hydrogen.", "rates": {"about": "Rates are by transition-state theory, from each named method's energies on r²SCAN+rVV10's structures, with a value for each temperature. The spread is the range of the methods' logarithms. rev-vdW-DF2 and optB88-vdW are close kin, so their agreement shows little. Gases are ideal, with their translation, rigid rotation, symmetry number and spin. Calculated vibrations are r²SCAN+rVV10's harmonic ones, of the whole molecule and of the surface's light atoms that it engages. A small imaginary one counts as real, and any under 50 cm⁻¹ is raised to that. Estimated vibrations come from a rule of ours, which turns a gas's rigid motions into soft vibrations and is fitted to calculated ones, so their prefactors are only typical ones. On 919 calculated states, most of them outside that fit, it misses the free energy's thermal part by 12% on average (about 13-fold in a rate at 280 °C), and by far more with bulky ligands, so it's shifted to match a like calculated state where there is one. Where H₂ meets a precursor's fragment, the estimate for a top or an added product is instead the median of the like calculated ones, which misses those by 7% on average. Every site is taken to cover 0.2 nm², to match the calculated one, to ignore its neighbours and to trap each molecule that strikes it while it's empty. Desorption follows from that by detailed balance. “At once” marks a constant over kT/h, about 10¹³ s⁻¹, where this theory fails and no spread is given. A reaction's rate is how fast an unreacted site is converted for good, if that were its only reaction. A product can fall back until its by-product leaves, or until a further step uses it up, which is assumed to take a second. Only the time that a site spends unreacted is counted, so a rate can exceed that step's. An H atom that splits off an arriving molecule on a metal is assumed not to return. The rate includes the wait for a molecule, so it can't exceed the collisions, and methods that all reach that limit may still differ on the barrier. Tunnelling, other conformers and a weakly bound molecule's free gliding are left out, so the spread isn't the whole error. These are single steps on an ideal face, and not rates of growth.", "celsius": [250, 400, 550], "pressures_Pa": {"precursor": 10, "co-reactant": 100}}, "surfaces": {"CoSi₂(111)": {"is": "bare CoSi₂(111), ending in a Si–Co–Si trilayer", "work_function_eV": {"r²SCAN+rVV10": 5.33}}, "HfO₂": {"is": "amorphous HfO₂ with 6.7 OH per nm²", "note": "This is one patch of 1.2 nm² of one glass, whose sites differ from each other and from other patches'.", "slab's_band_edges_from_the_vacuum_eV": {"r²SCAN+rVV10": {"highest_filled": -5.69, "lowest_empty": -1.4}, "HSE06-D3(BJ)": {"highest_filled": -6.39, "lowest_empty": -1.07}}}}, "precursor_on_the_clean_surfaces": {"CoSi₂(111)": {"cell": "1.10 nm², 81 atoms before the gas, 3×3 k-points and 540 eV", "doubts": ["Some of these results are doubtful; see the notes after them."], "whole_molecule": {"held_by": "2 bonds between its O and the face's Si, 4 bonds between its Mo and the face's Si, 1 bond between its Cl and the face's Si and 2 bonds between its O and the face's Co", "shortest_distances_Å": {"its O to the face's Si": 1.67, "its Mo to the face's Si": 2.53, "its Cl to the face's Si": 2.15}, "its_most_stretched_bond": "Mo–Cl, by 24%", "bader_charge_of_the_bound_molecule_e": -2.61, "binding_energy_eV": {"r²SCAN+rVV10": -3.43, "rev-vdW-DF2": -2.77, "optB88-vdW": -2.69, "spread": "0.74 eV (22%)"}, "vibrations": "calculated", "desorption": {"log10_prefactor_per_second_at_400_C": 18.6, "log10_rate_constant_per_second": {"r²SCAN+rVV10": [-13.1, -6.0, -1.5], "rev-vdW-DF2": [-6.7, -1.0, 2.6], "optB88-vdW": [-6.0, -0.4, 3.0], "spread": [7.1, 5.6, 4.5]}}}, "fastest_reaction_by_r²SCAN+rVV10_at_400_C": {"equation": "MoO₂Cl₂ → MoO₂Cl* + Cl*", "doubts": ["Some of these results are doubtful; see the notes after them."], "sort": "scission of its Mo–Cl bond", "lengths_at_its_top_Å": {"Mo–Cl, parting": 3.5}, "bader_charge_of_the_gas's_atoms_at_its_end_e": -2.59, "barrier_eV": {"r²SCAN+rVV10": 0.15, "rev-vdW-DF2": 0.22, "optB88-vdW": 0.25, "spread": "0.10 eV (67%)"}, "reaction_energy_eV": {"r²SCAN+rVV10": -3.38, "rev-vdW-DF2": -2.61, "optB88-vdW": -2.48, "spread": "0.90 eV (27%)"}, "vibrations": "calculated", "log10_prefactor_per_second_at_400_C": 12.6, "notes_on_the_results": {"doubts": ["By r²SCAN+rVV10 at 400 °C its product mostly falls back, so its rate rests on the assumed further step, and would be higher if that is quicker, as when its parts move apart on the metal or one of them desorbs.", "One of its bonds parts where no saddle was located, so its saddle is that of another stage."]}}, "log10_rate_of_the_fastest_reaction_per_site_per_second": {"r²SCAN+rVV10": [-0.7, -0.6, -0.5], "rev-vdW-DF2": [-1.7, -1.4, -1.2], "optB88-vdW": [-2.2, -1.8, -1.5], "spread": [1.5, 1.2, 1.0]}, "other_reactions": [{"equation": "MoO₂Cl₂ → MoOCl₂* + O*", "doubts": ["Some of these results are doubtful; see the notes after them."], "r²SCAN+rVV10": {"reaction_energy_eV": -2.94}, "notes_on_the_results": {"doubts": ["At 400 °C its product mostly falls back.", "One of its bonds parts where no saddle was located, so its saddle is that of another stage."]}}], "notes_on_the_results": {"doubts": ["The bound molecule has a bond far longer than in the gas (Mo–Cl, by 24%), so it's only loosely called whole."]}}, "HfO₂": {"cell": "1.19 nm², 105 atoms before the gas, 1×1 k-points and 540 eV", "doubts": ["Some of these results are doubtful; see the notes after them."], "whole_molecule": {"held_by": "2 bonds between its Mo and the face's O, 1 bond between its O and the face's Hf, 1 hydrogen bond between its Cl and the face's H and 1 hydrogen bond between its O and the face's H", "shortest_distances_Å": {"its Mo to the face's O": 2.07, "its O to the face's Hf": 2.21, "its Cl to the face's H": 2.14}, "its_most_stretched_bond": "Mo–Cl, by 9%", "bader_charge_of_the_bound_molecule_e": -0.22, "binding_energy_eV": {"r²SCAN+rVV10": -1.92, "rev-vdW-DF2": -1.5, "optB88-vdW": -1.7, "HSE06-D3(BJ)": -1.88, "ωB97M-V": -1.86, "spread": "0.42 eV (22%)"}, "vibrations": "calculated", "desorption": {"log10_prefactor_per_second_at_400_C": 18.1, "log10_rate_constant_per_second": {"r²SCAN+rVV10": [0.8, 4.7, 7.1], "rev-vdW-DF2": [4.8, 7.8, 9.7], "optB88-vdW": [3.0, 6.4, 8.5], "HSE06-D3(BJ)": [1.3, 5.0, 7.4], "ωB97M-V": [1.4, 5.1, 7.5], "spread": [4.0, 3.1, 2.6]}}}, "fastest_reaction_by_r²SCAN+rVV10_at_400_C": {"equation": "O–H* + MoO₂Cl₂ → O–MoO₂Cl* + HCl", "doubts": ["Some of these results are doubtful; see the notes after them."], "sort": "exchange of its Cl with the face's O–H", "lengths_at_its_top_Å": {"O–H, parting": 1.37, "H–Cl, forming": 1.44, "Mo–O, forming": 1.89}, "barrier_eV": {"r²SCAN+rVV10": 0.59, "rev-vdW-DF2": 0.48, "optB88-vdW": 0.54, "HSE06-D3(BJ)": 0.46, "ωB97M-V": 0.71, "spread": "0.25 eV (42%)"}, "reaction_energy_with_the_by_product_in_the_gas_eV": {"r²SCAN+rVV10": -1.02, "rev-vdW-DF2": -0.77, "optB88-vdW": -0.89, "HSE06-D3(BJ)": -1.1, "ωB97M-V": -1.01, "spread": "0.33 eV (32%)"}, "the_same_with_the_product_settled_to_a_lower_form_which_the_rates_do_not_use_eV": {"r²SCAN+rVV10": -1.22, "rev-vdW-DF2": -0.93, "optB88-vdW": -1.05, "HSE06-D3(BJ)": -1.31, "ωB97M-V": -1.21, "spread": "0.38 eV (31%)"}, "desorption_barrier_of_the_by_product_eV": {"r²SCAN+rVV10": 0.36, "rev-vdW-DF2": 0.33, "optB88-vdW": 0.36, "HSE06-D3(BJ)": 0.38, "ωB97M-V": 0.28, "spread": "0.10 eV (28%)"}, "vibrations": "calculated", "log10_prefactor_per_second_at_400_C": 12.4, "notes_on_the_results": {"doubts": ["An approximate top stands in for its transition state, so its rate is rough.", "Its top is a saddle that a separate search of ours found, and wasn't converged again here."]}}, "log10_rate_of_the_fastest_reaction_per_site_per_second": {"r²SCAN+rVV10": [4.2, 4.2, 4.1], "rev-vdW-DF2": [4.2, 4.2, 4.0], "optB88-vdW": [4.2, 4.2, 4.1], "HSE06-D3(BJ)": [4.2, 4.2, 4.1], "ωB97M-V": [4.2, 4.2, 4.1], "spread": [0.0, 0.0, 0.1]}, "other_reactions": [{"equation": "MoO₂Cl₂ → MoO₂Cl* + Cl*", "doubts": ["Some of these results are doubtful; see the notes after them."], "r²SCAN+rVV10": {"reaction_energy_eV": -1.87}, "notes_on_the_results": {"doubts": ["At 400 °C its product mostly falls back.", "One of its bonds parts where no saddle was located, so its saddle is that of another stage.", "Its saddle is very loose, or another motion's."]}}, {"equation": "O–H* + MoO₂Cl₂ → O–MoOCl₂(OH)*", "doubts": ["Some of these results are doubtful; see the notes after them."], "r²SCAN+rVV10": {"reaction_energy_eV": -1.96}, "notes_on_the_results": {"doubts": ["At 400 °C its product mostly falls back.", "Its reaction energy is that of a lower form of the product, to which no way was calculated."]}}], "notes_on_the_results": {"doubts": ["D3's coefficients for Mo switch near these structures, by a step of about 0.09 eV for each such atom, so HSE06-D3(BJ)'s values are less sure."]}}}, "co_reactant_on_the_clean_surface": {"CoSi₂(111)": {"cell": "1.10 nm², 81 atoms before the gas, 3×3 k-points and 510 eV", "whole_molecule": {"held_by": "no bond or hydrogen bond, going by distances", "shortest_distances_Å": {"its H to the face's Si": 3.5}, "bader_charge_of_the_bound_molecule_e": -0.01, "binding_energy_eV": {"r²SCAN+rVV10": -0.04, "rev-vdW-DF2": -0.06, "optB88-vdW": -0.08, "spread": "0.04 eV"}, "vibrations": "calculated", "desorption": {"log10_prefactor_per_second_at_400_C": 10.7, "log10_rate_constant_per_second": {"r²SCAN+rVV10": [11.4, 11.3, 11.2], "rev-vdW-DF2": [11.2, 11.1, 11.0], "optB88-vdW": [11.0, 11.0, 10.9], "spread": [0.4, 0.3, 0.3]}}}, "fastest_reaction_by_r²SCAN+rVV10_at_400_C": {"equation": "H₂ → H* + H* (one of its paths)", "doubts": ["Some of these results are doubtful; see the notes after them."], "sort": "a reaction in which its H–H bond parts", "lengths_at_its_top_Å": {"H–H, parting": 0.76, "H–Si, forming": 2.72}, "bader_charge_of_the_gas's_atoms_at_its_end_e": -0.92, "barrier_eV": {"r²SCAN+rVV10": 0.35, "rev-vdW-DF2": 0.48, "optB88-vdW": 0.52, "spread": "0.17 eV (49%)"}, "top_eV": {"r²SCAN+rVV10": 0.3, "rev-vdW-DF2": 0.42, "optB88-vdW": 0.44, "spread": "0.14 eV (47%)"}, "reaction_energy_eV": {"r²SCAN+rVV10": -0.82, "rev-vdW-DF2": -0.55, "optB88-vdW": -0.47, "spread": "0.35 eV (43%)"}, "vibrations": "calculated", "log10_prefactor_per_second_at_400_C": 11.0, "notes_on_the_results": {"doubts": ["By r²SCAN+rVV10 at 400 °C its H could return within a second, so its rate holds only if that H is carried off."]}}, "log10_rate_of_the_fastest_reaction_per_site_per_second": {"r²SCAN+rVV10": [2.6, 3.4, 3.9], "rev-vdW-DF2": [1.6, 2.6, 3.3], "optB88-vdW": [1.3, 2.4, 3.1], "spread": [1.3, 1.0, 0.8]}, "other_reactions": [{"equation": "H₂ → H* + H* (one of its paths)", "r²SCAN+rVV10": {"top_eV": 0.31, "reaction_energy_eV": -0.82}}]}}, "co_reactant_on_what_the_precursor_leaves_at_250_C": {"HfO₂": {"the_fragment": "It's the product of O–H* + MoO₂Cl₂ → O–MoO₂Cl* + HCl. The fragment is taken as given. By r²SCAN+rVV10 at 250 °C and 10 Pa it forms at 10^4.2 s⁻¹ for each site. That first reaction has doubts of its own. An atom that is called the face's may be the fragment's.", "cell": "1.19 nm², 108 atoms before the gas, 1×1 k-points and 540 eV", "doubts": ["Some of these results are doubtful; see the notes after them."], "whole_molecule": {"held_by": "no bond or hydrogen bond, going by distances", "shortest_distances_Å": {"its H to the face's Hf": 3.26}, "bader_charge_of_the_bound_molecule_e": 0.0, "binding_energy_eV": {"r²SCAN+rVV10": -0.11, "rev-vdW-DF2": -0.09, "optB88-vdW": -0.12, "HSE06-D3(BJ)": -0.13, "ωB97M-V": -0.13, "spread": "0.04 eV (36%)"}, "vibrations": "calculated", "desorption": {"log10_prefactor_per_second_at_400_C": 12.9, "log10_rate_constant_per_second": {"r²SCAN+rVV10": [12.9, 12.9, 12.9], "rev-vdW-DF2": ["at once", 13.1, 13.0], "optB88-vdW": [12.8, 12.9, 12.8], "HSE06-D3(BJ)": [12.7, 12.8, 12.8], "ωB97M-V": [12.7, 12.8, 12.8], "spread": [null, 0.3, 0.2]}}}, "fastest_reaction_by_r²SCAN+rVV10_at_400_C": {"equation": "MoO₂Cl* + H₂ → MoHO₂* + HCl", "sort": "transfer of its hydrogen to the fragment's Cl", "lengths_at_its_top_Å": {"H–H, parting": 0.98, "H–Cl, forming": 1.57, "Mo–H, forming": 1.86}, "barrier_eV": {"r²SCAN+rVV10": 1.25, "rev-vdW-DF2": 1.19, "optB88-vdW": 1.25, "HSE06-D3(BJ)": 1.26, "ωB97M-V": 1.45, "spread": "0.26 eV (21%)"}, "top_eV": {"r²SCAN+rVV10": 1.14, "rev-vdW-DF2": 1.1, "optB88-vdW": 1.13, "HSE06-D3(BJ)": 1.13, "ωB97M-V": 1.32, "spread": "0.22 eV (19%)"}, "reaction_energy_with_the_by_product_in_the_gas_eV": {"r²SCAN+rVV10": 1.45, "rev-vdW-DF2": 1.33, "optB88-vdW": 1.4, "HSE06-D3(BJ)": 1.32, "ωB97M-V": 1.21, "spread": "0.24 eV (17%)"}, "desorption_barrier_of_the_by_product_eV": {"r²SCAN+rVV10": 0.41, "rev-vdW-DF2": 0.37, "optB88-vdW": 0.4, "HSE06-D3(BJ)": 0.39, "ωB97M-V": 0.15, "spread": "0.26 eV (63%)"}, "vibrations": "calculated", "log10_prefactor_per_second_at_400_C": 10.5}, "log10_rate_of_the_fastest_reaction_per_site_per_second": {"r²SCAN+rVV10": [-7.9, -5.2, -3.6], "rev-vdW-DF2": [-7.3, -4.9, -3.4], "optB88-vdW": [-7.6, -5.1, -3.5], "HSE06-D3(BJ)": [-7.6, -5.1, -3.5], "ωB97M-V": [-9.5, -6.6, -4.7], "spread": [2.2, 1.7, 1.3]}, "other_reactions": [{"equation": "MoO₂Cl* + H₂ → MoHOCl(OH)*", "r²SCAN+rVV10": {"top_eV": 1.35, "reaction_energy_eV": 0.51}, "notes_on_the_results": {"doubts": ["At 400 °C its product mostly falls back."]}}], "notes_on_the_results": {"doubts": ["D3's coefficients for Mo switch near these structures, by a step of about 0.09 eV for each such atom, so HSE06-D3(BJ)'s values are less sure."]}}}, "comparison": {"about": "These are calculated steps on ideal slabs, and no forecast of whether or where a film grows, even where the methods agree. A rule that we built on such steps called 22 of 50 published cases of selective deposition rightly (44%), where always saying “no selectivity” gets 25. What follows comes from the same states as the rates above. The precursor's uptake is how often an empty site gains it for at least a second. Where the bound molecule stays that long, every collision is assumed to count, less any that a calculated saddle before that state turns back. Otherwise it's the collisions times the chance of its likeliest reaction that leaves its central atom there. It has a range where a product can fall back or carry that atom off, or where the whole molecule, if it ignored its neighbours, would fill most sites but leaves within a second, as the further step that uses that state up takes a second or no time. Where r²SCAN+rVV10 has a by-product leave within that second, its calculated exit is the further step, and gives no range.", "log10_of_the_precursor's_uptake_on_CoSi₂(111)_over_that_on_HfO₂": {"r²SCAN+rVV10": [0.0, 0.0, 0.0], "rev-vdW-DF2": [0.0, 0.0, "-3.6 to 0.1"], "optB88-vdW": [0.0, 0.0, "-4.5 to 0.0"], "spread": [0.0, 0.0, 4.5]}, "at_400_C": "By r²SCAN+rVV10, on CoSi₂(111) the precursor binds by 3.4 eV and stays, and is assumed to be taken up at every collision, which is an upper limit, as any barrier on its way in is left out. On CoSi₂(111) its bound state already has a bond far longer than in the gas, and so is partly reacted. On HfO₂ the precursor is taken up by reacting (O–H* + MoO₂Cl₂ → O–MoO₂Cl* + HCl), at very roughly 10^4 s⁻¹. On HfO₂ the top is approximate, so the rate is rough. Its calculated uptake is within tenfold on the two by all 3 methods. It's over 1 s⁻¹ on both by all 3 methods."}}